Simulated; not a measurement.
{"title": "Diffusion of Ir through Ti₂N, by Ti vacancies", "series": ["Guests in Ti₂N, on the Ti site", "Ir in conducting nitrides, on a metal's site"], "method": "Plane-wave PAW DFT in our DFT code, in a neutral periodic cell of the ideal crystal, of fixed size, at 0 K, with no zero-point energy or spin–orbit coupling. The learned potential PET-MAD-S 1.6 proposed starting structures, and gives none of the values. r²SCAN relaxed them with quicker settings: a 2×2×2 k-mesh, a smearing of 0.2 eV, coarser grids, larger cores for a host's late metals, and plane waves that fade out around 390 eV. r²SCAN's energies are single points at those structures, on a 6×6×6 mesh (interpolated from a coarser one) with that cutoff at 570 eV and a search for lower electronic and magnetic states, and are extrapolated from a smearing of 0.1 eV to none. PBEsol, RPBE and optB86b-vdW gave single points on the coarse mesh, with spin only where r²SCAN has moments and with those structures stretched to each one's own lattice, and take r²SCAN's correction for the mesh.", "search": "The potential found 16 forms and tried 49 paths between them. r²SCAN then made 15 relaxations, screened the saddles that could matter by single points, and made 8 climbing-image elastic bands, from bent starts. No saddle's vibrations were calculated. The search allows one vacancy, within 5.2 Å of the guest, and at most one host atom on a wrong site, so it leaves out clusters of vacancies. This is diffusion through the perfect lattice, while in a real film grain boundaries are often much faster.", "definitions": "The migration barrier is the highest saddle of the lowest path found on which the guest can travel without end, over the defect's lowest form. The pair has to travel as a whole, so the vacancy must also get round the guest, or leave it and come back. A binding energy is positive where the two attract. The activation energies are the highest saddle over the lone guest on its site, with and without the cost of making the vacancy, and hold at low temperature while few guests are paired. But where a vacancy costs less than the binding energy, most guests on these sites are paired in equilibrium, so the one with equilibrium vacancies counts from the pair, and equals the migration barrier. Clusters aren't allowed for. A guest that prefers another sort of site has to pay that difference too. A removed host atom goes to a reservoir at either of two limits. Each is where the host meets that pure element (hexagonal close-packed Ti; N₂ gas) or, if that comes first, where the other element's vacancies cost nothing. Each method has its own limits, which are named as in r²SCAN. These are outer bounds, which ignore antisites, the host's other compounds and any that the guest would form. A relaxation volume is by how much the defect would swell the crystal at a fixed shape (which the bulk modulus also assumes), and directions are on the conventional cell's three axes.", "known_errors": "Against measurements, the main method's activation energies with equilibrium vacancies, taken at a pure element's chemical potential or midway between the two and not at these records' narrower limits, were 51% off on average (2.25 eV, and at worst 101% too high, for Mo in MoSi₂) for 10 cases in TiC, ZrC, NbC, NiAl, MoSi₂, TiSi₂, CoSi₂ and TiN, and 9 were too high. That misses our mark for the values. The other functionals erred alike. The cell's size and the search's limits explain a part. The rest, which wasn't tested, is probably that real samples are off stoichiometry, and diffuse by clusters of defects or along boundaries. So diffusion in a real film may be many decades faster. The barrier wasn't checked apart from the other terms. In tests, a final mesh 1.6 times as dense moved 9 barriers by 0.01 eV on average (0.4% of their size, and 0.03 eV at most), and 21 vacancies' formation energies by 0.03 eV on average (1.4% of their size, and 0.13 eV at most). Cells of twice the size moved 14 barriers by 0.09 eV on average (3.0% of their size, and 0.39 eV at most), and 12 vacancies' formation energies by 0.07 eV on average (2.3% of their size, and 0.29 eV at most). VASP in our DFT code's place moved 7 barriers by 0.01 eV on average (0.3% of their size, and 0.02 eV at most), and 4 vacancies' formation energies by 0.01 eV on average (0.3% of their size, and 0.02 eV at most). The search can miss a lower path or form. Of 53 routes that a test searched again, twice as hard and with other potentials, 4 ended with a saddle or a resting form over 0.1 eV lower, and 2 with one that much higher, by up to 23% of the barrier. Binding energies are less sure in proportion. The denser mesh moved 7 of them by 0.03 eV on average (9% of their size, and 0.06 eV at most), and the larger cells moved 10 by 0.04 eV (10%, and 0.14 eV at most).", "host": {"name": "Ti₂N", "structure": "anti-rutile", "space_group": "P4_2/mnm (136)", "r²SCAN lattice constants, Å": [4.935, 4.935, 3.023], "r²SCAN bulk modulus, GPa": 217, "supercell": "96 sites, at least 11.57 Å from their images", "formation energy, eV per atom": {"r²SCAN": -1.47, "PBEsol": -1.47, "RPBE": -1.18, "optB86b-vdW": -1.45}, "r²SCAN chemical potentials, in eV from the pure elements'": {"Ti-rich": {"Ti": 0.0, "N": -4.4}, "N-rich": {"Ti": -2.2, "N": 0.0}}}, "values": {"migration barrier, eV": {"r²SCAN": 2.33, "PBEsol": 2.4, "RPBE": 2.17, "optB86b-vdW": 2.22}, "vacancy's formation energy, eV": {"against pure Ti": {"r²SCAN": 3.86, "PBEsol": 4.1, "RPBE": 3.46, "optB86b-vdW": 3.94}, "Ti-rich": {"r²SCAN": 3.86, "PBEsol": 4.1, "RPBE": 3.46, "optB86b-vdW": 3.94}, "N-rich": {"r²SCAN": 1.66, "PBEsol": 1.89, "RPBE": 1.69, "optB86b-vdW": 1.76}}, "activation energy with equilibrium vacancies, eV": {"Ti-rich": {"r²SCAN": 5.6, "PBEsol": 5.92, "RPBE": 5.1, "optB86b-vdW": 5.61}, "N-rich": {"r²SCAN": 3.4, "PBEsol": 3.71, "RPBE": 3.32, "optB86b-vdW": 3.43}}, "binding energy of the lowest pair, eV": {"r²SCAN": 0.6, "PBEsol": 0.57, "RPBE": 0.54, "optB86b-vdW": 0.55}, "activation energy at a fixed concentration of vacancies, eV": {"r²SCAN": 1.74, "PBEsol": 1.83, "RPBE": 1.63, "optB86b-vdW": 1.67}, "r²SCAN binding energy of a pair 4.94 Å apart, partly with the quicker settings, eV": 0.1, "the path's highest hop that moves the guest": {"in which": "the guest moves 2.92 Å", "its top over the lowest pair, eV": {"r²SCAN": 2.18, "PBEsol": 2.4, "RPBE": 2.0, "optB86b-vdW": 2.17}}, "directions": "That barrier is for travel within the (0 0 1) plane or any equivalent. A vacancy that goes further than 5.2 Å from the guest wasn't tried, and might open more directions at that barrier.", "migration barrier in all three dimensions (an upper bound), eV": {"r²SCAN": 2.36, "PBEsol": 2.4, "RPBE": 2.2, "optB86b-vdW": 2.25}, "agreement": "r²SCAN, PBEsol, RPBE and optB86b-vdW put the migration barrier from 2.17 to 2.40 eV, a spread of 10% of r²SCAN's value."}, "rates": {"about": "Each is log₁₀ of a rate in s⁻¹, as ν exp(−E/kT) with that functional's energy. ν is 5.5 THz, the frequency in a sine-shaped well of the limiting hop's r²SCAN height, length and mass. That leaves out the entropy and the number of equivalent hops, which can add two or more decades, and an error of 0.1 eV is 0.75 decades at 400 °C.", "one pair's passages over the highest saddle": {"100 °C": {"r²SCAN": -18.8, "PBEsol": -19.6, "RPBE": -16.6, "optB86b-vdW": -17.2}, "400 °C": {"r²SCAN": -4.7, "PBEsol": -5.2, "RPBE": -3.5, "optB86b-vdW": -3.9}, "800 °C": {"r²SCAN": 1.8, "PBEsol": 1.5, "RPBE": 2.5, "optB86b-vdW": 2.3}}}, "the lowest form, in r²SCAN": {"form": "The guest is on a site of Ti, 0.08 Å from its centre. Empty site: Ti (3.1 Å from the guest).", "guest's nearest atoms' distances, Å": {"N": [2.03, 2.14, 2.19]}, "guest's moment, μB": 0.0, "relaxation volume, Å³": -4.6, "atoms around the guest (x y z from it, Å)": "N -1.43 -1.43 -0.10; N 1.09 1.09 1.48; N 1.11 1.11 -1.53; Ti -2.41 -0.41 1.44; Ti -0.41 -2.41 1.44; Ti -0.34 -2.32 -1.62; Ti -2.32 -0.34 -1.62; Ti 2.02 2.02 -0.02; Ti 2.41 -0.46 -1.57; Ti -0.46 2.41 -1.57; Ti 2.49 -0.44 1.46; Ti -0.44 2.49 1.46; Ti 0.04 0.04 2.97"}, "the highest saddle, in r²SCAN": {"on a hop in which": "an atom of Ti moves 2.79 Å", "that atom's nearest atoms' distances, Å": {"N": [1.95, 2.28]}, "guest's nearest atoms' distances, Å": {"N": [2.04, 2.11, 2.24]}, "guest's moment, μB": 0.0, "relaxation volume, Å³": -3.8, "atoms around the guest (x y z from it, Å)": "N -1.41 -1.47 0.11; N 1.10 1.08 -1.44; N 1.24 1.05 1.54; Ti -2.38 -0.44 -1.43; Ti -0.47 1.37 2.42; Ti -0.31 -2.31 1.63; Ti -0.37 -2.43 -1.43; Ti 2.04 2.04 0.08; Ti -0.42 2.49 -1.43; Ti 2.51 -0.45 -1.44; Ti -2.42 -0.45 1.60; Ti 0.06 0.03 -2.96; Ti 2.49 -0.51 1.59; Ti -2.81 2.01 0.11"}, "path": {"about": "Energies here are r²SCAN's with the quicker settings, over form A, which is the lowest with the final ones. These hops can be repeated without end, and each round advances the guest by 2.47 Å along [1 0 0] on average.", "forms": {"A": {"energy, eV": 0.0, "form": "The guest is on a site of Ti, 0.08 Å from its centre. Empty site: Ti (3.1 Å from the guest)."}, "B": {"energy, eV": 0.27, "form": "The guest is on a site of Ti, 0.1 Å from its centre. Empty site: Ti (2.9 Å from the guest)."}, "C": {"energy, eV": 0.24, "form": "The guest is on a site of Ti, 0.16 Å from its centre. Empty site: Ti (2.9 Å from the guest)."}}, "hops": [{"from": "A", "to": "B", "in which": "an atom of Ti moves 2.79 Å", "top, eV": 2.3}, {"from": "B", "to": "C", "in which": "the guest moves 2.92 Å", "top, eV": 2.09}, {"from": "C", "to": "A", "in which": "an atom of Ti moves 2.74 Å", "top, eV": 2.16}]}, "run_times": ["r²SCAN relaxation of the perfect supercell, in our DFT code (96 atoms): 59 s on 16 vCPUs (AMD EPYC).", "r²SCAN single points at the full cutoff, on the fine mesh with a search for lower electronic states, and on the coarse mesh, in our DFT code, 2 runs (95 to 96 atoms): 722 to 983 s each on 16 vCPUs (AMD EPYC).", "single points in PBEsol, RPBE, optB86b-vdW, in our DFT code, 2 runs (95 to 96 atoms): 443 to 494 s each on 8 vCPUs (Intel Xeon).", "relaxations of a reference crystal or molecule in each functional, in our DFT code, 8 runs (1 to 6 atoms): 7 to 59 s each on 8 vCPUs (AMD EPYC).", "a search for forms and paths with the learned potential PET-MAD-S 1.6, which only proposes structures (95 atoms): 418 s on 8 vCPUs (Intel Xeon).", "a stretch of the search for the lowest path, which is many r²SCAN relaxations and elastic bands, in our DFT code (95 atoms): 137 s on one H100.", "r²SCAN single points at the full cutoff, on the fine mesh with a search for lower electronic states, and on the coarse mesh, in our DFT code, 7 runs (95 to 96 atoms): 34 to 47 s each on one H100.", "single points in PBEsol, RPBE, optB86b-vdW, in our DFT code, 2 runs (95 to 96 atoms): 11 to 34 s each on one H100.", "a search for single sites' forms with the learned potential PET-MAD-S 1.6, which only proposes structures, 2 runs (95 to 96 atoms): 87 to 418 s each on 4 vCPUs (AMD EPYC).", "r²SCAN relaxations of one site, in our DFT code, 2 runs (95 to 96 atoms): 185 to 261 s each on 8 vCPUs (AMD EPYC, Intel Xeon 6975P-C)."]}